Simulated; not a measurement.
{"formula": "K3BrCl2", "space_group": "P-3m1", "property": "effective masses", "method": {"name": "r²SCAN+rVV10 without spin–orbit coupling or phonons, as the bare bands' conductivity masses, averaged over each edge's carriers at 300 K", "program": "The DFT code and BoltzTraP2 26.3.1", "known_error": "We have no test on bands as narrow as its holes', whose masses depend strongly on the functional, and whose real carriers often hop as small polarons, while in our tests the electrons' masses of 12 semiconductors were 8% off HSE06's."}, "notes": ["A carrier's mass is the harmonic mean over directions.", "The distance to the next band is the least at one k-point, among the states within 0.1 eV of the edge.", "Spin–orbit coupling splits a degenerate valence top, and can make the holes' density-of-states mass lighter.", "Values are capped at 50 mₑ. A heavier mass is only rough, and the interpolation's noise can make it far too light.", "The remaining notes are on the crystal's structure and ground state.", "The gap of a halide in r²SCAN+rVV10 is typically 25 to 35% too narrow, by our tests."], "values": {"electron_mass_mₑ": 0.43, "electron_masses_by_direction_mₑ": {"in the ab plane": 0.43, "along c": 0.42}, "electron_density_of_states_mass_mₑ": 0.42, "effective_density_of_conduction_states_at_300_K_per_cm3": 6.9e+18, "conduction_bottom_at": "Γ", "distance_to_the_next_conduction_band_eV": 1.35, "hole_mass_mₑ": 4.4, "hole_masses_by_direction_mₑ": {"in the ab plane": 2.9, "along c": "over 50"}, "hole_density_of_states_mass_mₑ": 7.3, "effective_density_of_valence_states_at_300_K_per_cm3": 4.9e+20, "valence_top_at": "Γ", "distance_to_the_next_valence_band_eV": 0.0}, "structure": {"cell": {"a": 4.477, "c": 10.989}, "sites": [["K", "1a", 0, 0, 0], ["K", "2d", "1/3", "2/3", 0.3224], ["Br", "1b", 0, 0, 0.5], ["Cl", "2d", "1/3", "2/3", 0.8388]], "relaxed_in": "r²SCAN+rVV10", "starting_structure": "a calculated one from the Materials Project"}, "ground_state": {"method": "r²SCAN+rVV10", "program": "dft", "energy_above_hull_meV_per_atom": 2, "magnetic_order": "none"}, "notes_on_the_results": {"notes": ["Holes, whose edge lies at Γ: 2.93 mₑ in the ab plane and 450 along c, with a harmonic mean of 4.38. Their density-of-states mass, with all bands and valleys, is 7.27 mₑ. Two bands meet at the edge, to within 5 meV."]}, "run_times": {"this_property": ["r²SCAN+rVV10 single point with band energies, 4 runs (6 atoms, 75 k-points): from 7 s (bands at 22 k-points) to 16 s (bands at 116 k-points) on 4 vCPUs (Intel Xeon), summing to 40 s.", "r²SCAN+rVV10 single point with band energies, 2 runs (6 atoms, 75 k-points, bands at 320 k-points): 4 to 8 s each on 16 vCPUs.", "BoltzTraP2, band interpolation and Boltzmann transport (6 atoms, 4 bands, 239 irreducible k-points): 9 s on 4 vCPUs (AMD EPYC).", "Together these used 6.5 vCPU-minutes."]}}